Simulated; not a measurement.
{"formula": "Y3Cu3Sb4", "space_group": "I-43d", "property": "Seebeck coefficient against doping and temperature", "of": {"carriers": "holes"}, "method": {"name": "Boltzmann equation at a constant relaxation time, on r²SCAN's bands with spin–orbit coupling", "program": "The DFT code and BoltzTraP2 26.3.1", "known_error": "In our tests on 18 doped crystals with gaps under 1 eV in r²SCAN, it missed 76 measured coefficients by 24 μV/K in the median, and nine in ten by under 100."}, "notes": ["BoltzTraP2 interpolated the bands from 53 k-points that symmetry leaves distinct, and misses further points near the edges by about 1 meV.", "The undoped values hang on the gap, and the coefficient above all on the assumption that electrons and holes have the same relaxation time. At 300 K they hold only for a perfect crystal, since a real one's defects can outnumber so few carriers.", "Each mass is that of one parabolic band with as many holes and the same conductivity or Seebeck coefficient. Those are of the holes alone, and count the undoped crystal's own among them.", "While one sign of carrier conducts, the coefficient depends on how the relaxation time changes with energy, and not on its length. The second set of values has scattering in proportion to the density of states, which in doped crystals missed measurements by more, nearly always falling short, and sometimes had the wrong sign.", "The highest power factor is sought among the dopings of 10¹⁷ to 10²¹ per cm³ that give the coefficient the carriers' own sign, and leave the Fermi level within 0.5 eV of the gap.", "Doping only moves the Fermi level in the static crystal's bands, which is crude at 10²¹ per cm³. Phonon drag and polarons are left out, and whether the crystal can be so doped or so heated isn't calculated."], "caution": "Some of these results are doubtful; see the notes after them.", "structure": {"cell": {"a": 9.569}, "sites": [["Y", "12a", 0.375, 0, 0.25], ["Cu", "12b", 0.875, 0, 0.25], ["Sb", "16c", 0.0782, 0.0782, 0.0782]], "relaxed_in": "r²SCAN", "starting_structure": "a calculated one from the Materials Project"}, "values": {"net_doping_per_cm3": [1e+18, 1e+19, 1e+20, 1e+21], "seebeck_coefficient_microvolt_per_K": {"300 K": [552, 359, 174, 49], "600 K": [-83, 320, 254, 90], "900 K": [-86, 4, 266, 119]}, "seebeck_coefficient_with_scattering_by_density_of_states_microvolt_per_K": {"300 K": [478, 312, 142, 33], "600 K": [-300, -43, 213, 61], "900 K": [-205, -196, 112, 81]}, "conductivity_over_relaxation_time_1e18_per_ohm_m_s": {"300 K": [0.034, 0.34, 3.1, 27], "600 K": [0.24, 0.35, 2.8, 27], "900 K": [1.3, 1.2, 2.9, 25]}, "undoped_seebeck_coefficient_microvolt_per_K": {"300 K": -282, "600 K": -152, "900 K": -95}, "undoped_seebeck_coefficient_with_scattering_by_density_of_states_microvolt_per_K": {"300 K": -573, "600 K": -302, "900 K": -205}, "undoped_conductivity_over_relaxation_time_1e18_per_ohm_m_s": {"300 K": 0.0038, "600 K": 0.27, "900 K": 1.3}, "undoped_carriers_of_each_sign_per_cm3": {"300 K": 2.9e+16, "600 K": 2.4e+18, "900 K": 1.4e+19}, "fermi_level_below_the_valence_band_top_eV": {"300 K": [-0.11, -0.05, 0.02, 0.2], "600 K": [-0.22, -0.15, -0.02, 0.19], "900 K": [-0.24, -0.22, -0.08, 0.17]}, "conductivity_mass_in_electron_masses": {"300 K": [0.82, 0.83, 0.92, 1.0], "600 K": [0.97, 0.97, 1.0, 1.1], "900 K": [1.0, 1.0, 1.0, 1.1]}, "seebeck_mass_in_electron_masses": {"300 K": [1.6, 1.6, 1.6, 1.6], "600 K": [1.6, 1.6, 1.6, 1.6], "900 K": [1.6, 1.6, 1.6, 1.5]}, "highest_power_factor_over_relaxation_time_1e10_W_per_m_K2_s": {"300 K": 9.4, "600 K": 24, "900 K": 38}, "doping_at_that_power_factor_per_cm3": {"300 K": 1e+20, "600 K": 4e+20, "900 K": 6e+20}, "seebeck_coefficient_at_that_power_factor_microvolt_per_K": {"300 K": 153, "600 K": 144, "900 K": 156}, "gap_of_these_bands_eV": 0.34}, "ground_state": {"method": "r²SCAN", "program": "dft", "energy_above_hull_meV_per_atom": 8, "magnetic_order": "none"}, "notes_on_the_results": {"notes": ["The undoped crystal's own electrons and holes change the coefficient by 10 μV/K or more up to 10¹⁹ per cm³ at 600 K and up to 10²⁰ at 900 K, and the second set's often at heavier doping and lower temperature too. Those values, of which some even have their sign reversed, hang on the gap, and on giving electrons and holes the same relaxation time. r²SCAN usually makes a gap too narrow. HSE06 gives these bands a gap of 0.51 eV.", "The bands have a gap of 0.34 eV, against a gap of 0.44 eV without spin–orbit coupling.", "Within 0.3 eV of their top, the valence bands have maxima at a point near k = (0.23, 0, 0) (6 valleys) and at Γ (one valley, in one spin–orbit branch, 0.05 eV lower). Here k is in the reciprocal axes of the conventional cell. Valleys with a barrier of under 15 meV between them count as one. Where the coupling parts the spins, a valley that is named for a point may lie beside it.", "The remaining notes are on the crystal's structure and ground state.", "In r²SCAN, a gap as narrow as this crystal's is often half the real one, or less."]}, "run_times": {"this_property": ["r²SCAN+SOC single point with band energies, 3 runs (20 atoms, 4×4×4 k-mesh): from 53 s (bands at 21 k-points) to 2.6 min (bands at 46 k-points) on 16 vCPUs (Intel Xeon), summing to 4.5 min.", "BoltzTraP2, band interpolation and Boltzmann transport (20 atoms, 22 bands, 53 irreducible k-points): 5 s on 4 vCPUs (AMD EPYC).", "BoltzTraP2, band interpolation and search for valleys (20 atoms, 22 bands, 53 irreducible k-points): 2 s on 4 vCPUs (AMD EPYC).", "Together these used 72 vCPU-minutes."]}}